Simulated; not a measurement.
{"formula": "Na2Ti3O7", "space_group": "P2_1/m", "property": "the optical frequencies, with the atoms that move in each", "method": {"name": "lattice dynamics at Γ, starting from the crystal as relaxed in r²SCAN+D3", "program": "our DFT code", "run_in": "r²SCAN+D3", "as_run": ["Our DFT code calculated the vibrations at Γ by perturbation theory in r²SCAN+D3, for the relaxed crystal."], "in_general": "The harmonic frequencies at the zone centre of the primitive cell are calculated in the ground state's own method and magnetic order, for a metal or an insulator. They leave out the longitudinal shift, anharmonicity and the rest of the zone, so they can't show that a crystal is stable. Against 15 or more crystals' measurements, r²SCAN's and HSE06's highest frequency was typically 2 or 3% off, more if soft. Our DFT code gives the force constants, or VASP the forces on displaced atoms, from which our own scripts take them. The scripts impose the crystal's symmetry and the acoustic sum rule, and find the modes."}, "notes": ["Our DFT code calculated the vibrations at Γ by perturbation theory in r²SCAN+D3, for the relaxed crystal."], "values": {"lowest_optical_vibration_at_Γ_in_cm⁻¹": 74, "highest_vibration_at_Γ_without_the_longitudinal_shift_in_cm⁻¹": 920}, "structure": {"cell": {"a": 8.493, "b": 3.777, "c": 9.093, "beta": 101.81}, "sites": [["Na", "2e", -0.0016, 0.25, 0.1586], ["Na", "2e", 0.1828, 0.25, 0.5851], ["Ti", "2e", 0.5304, 0.25, 0.2803], ["Ti", "2e", 0.6482, 0.25, 0.9857], ["Ti", "2e", 0.7514, 0.25, 0.6771], ["O", "2e", 0.3014, 0.25, 0.3162], ["O", "2e", 0.4143, 0.25, 0.0431], ["O", "2e", 0.5155, 0.25, 0.7536], ["O", "2e", 0.649, 0.25, 0.4637], ["O", "2e", 0.7201, 0.25, 0.1891], ["O", "2e", 0.8279, 0.25, 0.9098], ["O", "2e", 0.947, 0.25, 0.6532]], "relaxed_in": "r²SCAN+D3", "starting_structure": "a measured one from the Crystallography Open Database"}, "notes_on_the_results": {"notes": ["Optical vibrations at Γ in cm⁻¹, each with the element that has the largest share of its kinetic energy: 74 (90% Na), 75 (87% Na), 103 (36% Ti), 116 (63% Ti), 119 (78% Na), 121 (46% Na), 121 (88% Na), 122 (83% Na), 143 (68% Na), 154 (55% O), 157 (44% Na), 158 (55% O), 161 (69% Na), 173 (37% Ti), 175 (72% Ti), 197 (46% Na), 199 (57% Ti), 200 (65% Ti), 212 (55% Na), 221 (79% O), 223 (45% Na), 226 (80% O), 235 (46% Ti), 238 (39% Na), 239 (46% O), 254 (62% O), 257 (69% O), 261 (68% O), 263 (35% Na), 278 (67% O), 283 (56% Ti), 286 (82% O), 287 (50% Ti), 289 (76% O), 293 (59% O), 298 (71% O), 301 (71% O), 314 (50% O), 317 (78% O), 322 (53% O), 336 (72% O), 349 (51% Ti), 353 (87% O), 388 (83% O), 388 (77% O), 400 (96% O), 413 (73% O), 443 (87% O), 450 (89% O), 468 (95% O), 483 (89% O), 486 (91% O), 488 (85% O), 501 (85% O), 528 (93% O), 553 (74% O), 564 (77% O), 581 (72% O), 585 (96% O), 627 (98% O), 652 (99% O), 672 (67% O), 690 (69% O), 722 (89% O), 748 (88% O), 827 (79% O), 850 (81% O), 895 (77% O), 920 (82% O). In a polar crystal these are the transverse frequencies.", "Each element's frequency in cm⁻¹, if one of its atoms moved in every primitive cell, all in step, with the other atoms held, as a root mean square over sites and directions: Na 177, Ti 358 and O 472. That leaves out the forces between an atom and its own copies, the nearest 3.8 Å away, so an atom that moved alone could be far faster. The root mean square of all the frequencies at Γ, with the three acoustic ones as zero, is 409 cm⁻¹."]}, "run_times": {"this_calculation": ["Our DFT code, r²SCAN+D3 DFPT Γ-point phonons with their ground state (24 atoms, 36 k-points): 12 min on 16 vCPUs (AMD EPYC)."]}}